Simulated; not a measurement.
{"formula": "LaGdO2Te", "space_group": "I4mm", "property": "effective masses", "method": {"name": "r²SCAN without spin–orbit coupling or phonons, as the bare bands' conductivity masses, averaged over each edge's carriers at 300 K", "program": "The DFT code and BoltzTraP2 26.3.1"}, "notes": ["A carrier's mass is the harmonic mean over directions.", "The distance to the next band is the least at one k-point, among the states within 0.1 eV of the edge.", "Spin–orbit coupling on its heavy atoms can change the masses markedly.", "The moments are held in their order, which a real crystal may have lost at 300 K. Another order, even of nearly the same energy, can halve or double a heavy mass.", "The remaining notes are on the crystal's structure and ground state.", "The gap in r²SCAN is typically 20 to 30% too narrow, by our tests.", "With spin–orbit coupling a gap in r²SCAN is usually too narrow, so it needn't be nearer the real one than the gap without.", "r²SCAN can choose the wrong magnetic order, or give one to a crystal that really has none."], "caution": "Some of these results are doubtful; see the notes after them.", "values": {"electron_mass_mₑ": 3.3, "electron_masses_by_direction_mₑ": {"in the ab plane": 2.3, "along c": 21}, "electron_density_of_states_mass_mₑ": 3.9, "effective_density_of_conduction_states_at_300_K_per_cm3": 1.9e+20, "distance_to_the_next_conduction_band_of_its_spin_eV": 0.26, "hole_mass_mₑ": 0.6, "hole_masses_by_direction_mₑ": {"in the ab plane": 0.43, "along c": 3.3}, "hole_density_of_states_mass_mₑ": 3.2, "effective_density_of_valence_states_at_300_K_per_cm3": 1.4e+20, "distance_to_the_next_valence_band_of_its_spin_eV": 0.04}, "structure": {"cell": {"a": 4.045, "c": 12.91}, "sites": [["La", "2a", 0, 0, 0], ["Gd", "2a", 0, 0, 0.3204], ["O", "4b", 0, 0.5, 0.4039], ["Te", "2a", 0, 0, 0.6625]], "relaxed_in": "r²SCAN", "starting_structure": "a calculated one from the Open Quantum Materials Database"}, "ground_state": {"method": "r²SCAN", "program": "dft", "energy_above_hull_meV_per_atom": 13, "magnetic_order": "antiferromagnetic"}, "notes_on_the_results": {"notes": ["The magnetic cell is twice as large as the crystal's primitive cell. That folds the bands, so the next band can be the same one, brought from another wavevector."], "on_the_method": {"known_error": "We have no test on magnets or on bands as narrow as its electrons', whose masses depend strongly on the functional, and whose real carriers often hop as small polarons."}}, "run_times": {"this_property": ["r²SCAN single point with band energies, 6 runs (10 atoms, 200 k-points, spin-polarised): from 17 s (bands at 264 k-points) to 53 s (bands at 320 k-points) on 16 vCPUs, summing to 3.5 min.", "r²SCAN single point with band energies (10 atoms, 200 k-points, bands at 1 k-point, spin-polarised): 16 s on 4 vCPUs (AMD EPYC).", "BoltzTraP2, band interpolation and Boltzmann transport (10 atoms, 10 bands, 829 irreducible k-points): 24 s on 4 vCPUs (AMD EPYC).", "Together these used 59 vCPU-minutes."]}}